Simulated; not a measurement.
{"formula": "BaSrAuN", "space_group": "Cmcm", "property": "band gap under pressure", "method": {"name": "r²SCAN+rVV10, from cells of slightly less and more volume with the shape and atoms relaxed, at 0 K", "program": "dft", "known_error": "In our tests of r²SCAN on nine mostly stiff crystals without moments, the gap's dE/d ln V was on average 1.0 eV from the measured one and its dE/dP 7 meV per GPa, though a soft crystal's error per GPa can be many times that."}, "notes": ["The remaining notes are on the crystal's structure and ground state.", "The ground state's two gaps alone don't show whether spin–orbit coupling has inverted the bands."], "caution": "Some of these results are doubtful; see the notes after them.", "structure": {"cell": {"a": 3.85, "b": 19.541, "c": 5.303}, "sites": [["Ba", "4c", 0, 0.1005, 0.25], ["Sr", "4c", 0, 0.2846, 0.25], ["Au", "4c", 0, 0.457, 0.25], ["N", "4c", 0, 0.6966, 0.25]], "relaxed_in": "r²SCAN+rVV10", "starting_structure": "a calculated one, made by putting other elements into a structure from the Materials Project or the Crystallography Open Database and relaxing it with the learned potential PET-OMat"}, "values": {"gap_slope_with_pressure_meV_per_GPa": -9.1, "gap_slope_with_log_volume_eV": 0.44, "least_direct_gap_slope_with_log_volume_eV": 0.51, "hydrostatic_bulk_modulus_GPa": 48.7}, "ground_state": {"method": "r²SCAN+rVV10", "program": "dft", "energy_above_hull_meV_per_atom": 0, "band_gap_eV": 0.15, "band_gap_with_spin_orbit_eV": 0.16, "magnetic_order": "none"}, "notes_on_the_results": {"notes": ["With 1% less and more volume (steps of 0.01 in ln V), and the shape and atoms relaxed, the pressure changes by +0.50 and −0.48 GPa, which is a bulk modulus of 48.7 GPa. Each 1% of volume changes a by 0.39%, b by 0.35% and c by 0.26%.", "The r²SCAN+rVV10 gap changes by −5 meV when squeezed and by +4 meV when stretched, so dE/d ln V is 0.44 eV and dE/dP is −9.1 meV per GPa.", "The least direct gap changes by −6 meV when squeezed and by +5 meV when stretched, so its dE/d ln V is 0.51 eV and its dE/dP is −10.5 meV per GPa.", "A slope of under 1 eV in the volume is within the method's error, so even its sign is unsure.", "Spin–orbit coupling may invert the bands, and these values, which leave it out, could then be far off.", "The remaining notes are on the crystal's structure and ground state.", "In r²SCAN+rVV10, a gap as narrow as this crystal's is often half the real one, or less."]}, "run_times": {"this_property": ["r²SCAN+rVV10 relaxation in a fixed cell, 6 runs (8 atoms, 200 k-points): from 8 s (1 step) to 22 s (4 steps) on 16 vCPUs (AMD EPYC), summing to 87 s.", "r²SCAN+rVV10 single point with band energies, 3 runs (8 atoms, 120 k-points, bands at 127 k-points): 9 to 15 s each on 16 vCPUs (AMD EPYC), summing to 34 s.", "Together these used 32 vCPU-minutes."]}}